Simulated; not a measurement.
{"formula": "TiAl2", "space_group": "I4_1/amd", "property": "lattice thermal conductivity", "of": {"temperature_K": 300}, "method": {"name": "the phonons' Boltzmann equation with three-phonon, four-phonon and isotope scattering but none by electrons, and wave-like tunnelling between branches, on forces from r²SCAN", "program": "The DFT code, phono3py 4.13 and FourPhonon 1.3, with our own scripts for the force constants", "known_error": "In our test on six metals, against the lattice's part in published calculations that have the electrons' scattering, three came within 15% and three were about 2 to 4 times too high, and four carbides and nitrides that we checked for their high values were 4 to 9 times too high."}, "notes": ["The conductivity is a mean over directions, for the perfect lattice as it is at 0 K, whether or not that survives to this temperature.", "The force constants were fitted to the forces in 76 randomly displaced supercells, without the long-range forces of Born charges, which need a gap.", "In r²SCAN the crystal has no gap, or one of under 0.1 eV. Heat that electrons carry, which is most of a good metal's, is left out, and so is their scattering of phonons. In our test, InAs, InSb and black phosphorus, whose calculated gaps are under 0.1 eV, came within 13% of their measured conductivities. Cu, TiC and θ-TaN came within 15% of the lattice's part in published calculations that have that scattering, but W was 4 times as high. Al was about 2 to 3.5 times as high as published even without it. TiN, HfN, TaC and NbC, which were checked for their high values, were 4 to 9 times as high as published lattice parts.", "The strongest bonds set the cubic forces' share, which says little of a loosely held atom.", "The carriers' medians are weighted by the heat that each mode carries, and that of the free path needn't be the product of the other two. These medians follow whichever modes still carry the heat, so more scattering can raise them.", "Branches are counted from the lowest at each wavevector.", "The phonons' mesh has 726 wavevectors, and a listed mode's share of the heat is that of all its equivalent wavevectors together. The modes nearest Γ also stand for the longer waves that the mesh misses, so their shares, and those of the lowest frequencies, depend on the mesh.", "Tunnelling between branches is in the conductivity, and is left out of the shares of the heat and of the medians. Tunnelling isn't calculated again for any figure in grains, with one isotope or without four-phonon scattering.", "The grains' walls are taken to scatter every phonon.", "The heat capacity and the diffusivity too are the vibrations' alone.", "The supercells' electrons are smeared by 0.2 eV, which weakens any anomaly that comes from the Fermi surface.", "Wavevectors q are in the reciprocal axes of the conventional cell."], "structure": {"origin_choice": 2, "cell": {"a": 3.95, "c": 24.167}, "sites": [["Ti", "8e", 0, 0.25, 0.2971], ["Al", "8e", 0, 0.25, 0.125], ["Al", "8e", 0, 0.25, 0.7887]], "relaxed_in": "r²SCAN", "starting_structure": "a calculated one from the Materials Project"}, "values": {"conductivity_W_per_m_K": 21, "conductivity_by_axis_W_per_m_K": {"a": 24, "b": 24, "c": 16}, "isotopically_pure_conductivity_W_per_m_K": 23, "conductivity_in_100_nm_grains_W_per_m_K": 15, "lattice_thermal_diffusivity_mm2_per_s": 9.3, "isochoric_heat_capacity_MJ_per_m3_K": 2.3, "heat_carriers": {"median_free_path_nm": 26, "median_speed_km_per_s": 3.6, "median_lifetime_ps": 9.1, "percent_of_heat_capacity_that_carries_half_the_heat": 6.2}, "frequency_below_which_heat_is_carried_cm-1": {"50%": 168, "90%": 278}, "percent_of_heat_by_frequency_cm-1": {"0 to 50": 8, "50 to 100": 17, "100 to 150": 16, "150 to 200": 25, "200 to 250": 19, "250 to 300": 11, "over 300": 5}, "percent_of_heat_by_branch": {"1": 13, "2": 10, "3": 16, "4": 5, "5": 8, "6": 6, "7 to 36": 41}, "modes_that_carry_the_most_heat": [{"branch": 3, "at": "q = (1/11, 0, 0)", "equivalent_wavevectors": 4, "frequency_cm-1": 58, "speed_km_per_s": 7.4, "lifetime_ps": 41, "percent_of_heat": 2.9}, {"branch": 3, "at": "q = (1/11, 0, 1/3)", "equivalent_wavevectors": 8, "frequency_cm-1": 71, "speed_km_per_s": 7.8, "lifetime_ps": 23, "percent_of_heat": 2.7}, {"branch": 3, "at": "q = (0, 0, 1/3)", "equivalent_wavevectors": 2, "frequency_cm-1": 36, "speed_km_per_s": 7.8, "lifetime_ps": 120, "percent_of_heat": 2.1}, {"branch": 1, "at": "q = (1/11, 0, 1/3)", "equivalent_wavevectors": 8, "frequency_cm-1": 42, "speed_km_per_s": 4.7, "lifetime_ps": 36, "percent_of_heat": 1.6}, {"branch": 5, "at": "q = (2/11, 1/11, 2/3)", "equivalent_wavevectors": 16, "frequency_cm-1": 153, "speed_km_per_s": 6.8, "lifetime_ps": 8.3, "percent_of_heat": 1.0}, {"branch": 3, "at": "q = (1/11, 1/11, 1/3)", "equivalent_wavevectors": 8, "frequency_cm-1": 97, "speed_km_per_s": 7.8, "lifetime_ps": 9.5, "percent_of_heat": 1.0}, {"branch": 2, "at": "q = (1/11, 0, 1/3)", "equivalent_wavevectors": 8, "frequency_cm-1": 48, "speed_km_per_s": 5.3, "lifetime_ps": 16, "percent_of_heat": 0.9}, {"branch": 1, "at": "q = (1/11, 0, 0)", "equivalent_wavevectors": 4, "frequency_cm-1": 40, "speed_km_per_s": 5.2, "lifetime_ps": 23, "percent_of_heat": 0.8}], "heat_capacity_weighted_anharmonic_linewidth_percent_of_frequency": 0.35, "cubic_forces_at_classical_thermal_displacements_percent_of_harmonic": 13, "four_phonon_percent_of_heat_carrying_phonons_scattering": 9, "tunnelling_percent_of_conductivity": 2}, "ground_state": {"method": "r²SCAN", "program": "dft", "energy_above_hull_meV_per_atom": 0, "magnetic_order": "none"}, "notes_on_the_results": {"notes": ["The conductivity would be 13% higher without four-phonon scattering, and 2% lower in the relaxation-time approximation.", "Our own correction for the longest sound waves, which phono3py's mesh samples poorly, gives 6% of the conductivity.", "A separate calculation of its harmonic spectrum, by frozen waves, found no imaginary mode at its own wavevectors."]}, "run_times": {"this_property": ["Drawing of randomly displaced supercells: 1 s on 4 vCPUs (AMD EPYC).", "r²SCAN single point, 80 runs: from 11 s (36 atoms, 30 k-points) to 57 s (60 atoms, 48 k-points) on 16 vCPUs, summing to 30 min.", "phono3py and FourPhonon, phonon Boltzmann transport with three-phonon scattering and randomly sampled four-phonon processes, after a fit of force constants to given forces (12 atoms, 726 three-phonon q-points): 3.3 min on 16 vCPUs (AMD EPYC).", "Together these used 9.0 vCPU-hours."]}}